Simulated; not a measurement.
{"formula": "Au2SiS3", "space_group": "Pnnm", "property": "relaxed structure and formation energy", "method": {"name": "r²SCAN+rVV10", "program": "our DFT code", "known_error": "On layered crystals in our tests, it missed measured formation enthalpies by 0.08 eV per atom and volumes by 1.9% on average. Its competing phases and elements may have used any of our builds. Put on one zero, their energies agreed within 0.13 meV per atom in nine of ten, but about one magnetic run in fifty ended in another state."}, "notes": ["The values with spin–orbit coupling rest on a further run, with no atom moved. All the others leave it out. In our tests on six compounds, our DFT code and VASP differed by 0.01 eV per atom on average in the coupling's effect on the formation energy.", "The hull is built from a list of measured and predicted phases of these elements, in the same method. Most of those were relaxed by a learned potential and then loosely by DFT, which in a few left the potential's cell as it was.", "In our tests the cohesive energies of 22 transition metals missed by 0.4 eV per atom on average, and a compound carries its elements' errors in proportion.", "A label such as Au1 counts that element's sites, in the structure's order.", "The formation energy is relative to fcc Au, diamond Si and orthorhombic S₈.", "The gap in r²SCAN+rVV10 is typically 20 to 30% too narrow, by our tests.", "With spin–orbit coupling a gap in r²SCAN+rVV10 is usually too narrow, so it needn't be nearer the real one than the gap without."], "structure": {"cell": {"a": 5.978, "b": 7.781, "c": 11.595}, "sites": [["Au", "4e", 0, 0, 0.1269], ["Au", "4f", 0, 0.5, 0.3492], ["Si", "4g", 0.3685, 0.3475, 0], ["S", "4g", 0.2754, 0.6144, 0], ["S", "8h", 0.2491, 0.7286, 0.3442]], "relaxed_in": "r²SCAN+rVV10", "before_relaxation": {"source": "a guess, made by putting other elements into another crystal's structure, and relaxing or resizing it with learned potentials", "space_group": "P2_1/c", "cell": {"a": 7.177, "b": 6.529, "c": 14.052, "beta": 120}, "sites": [["Au", "4e", 0.1185, 0.0001, 0.12], ["Au", "4e", 0.1515, 0.0026, 0.6565], ["Si", "4e", 0.3458, 0.634, 0.0004], ["S", "4e", 0.0828, 0.746, 0.3508], ["S", "4e", 0.3606, 0.195, 0.499], ["S", "4e", 0.3728, 0.7489, 0.1503]]}}, "values": {"formation_energy_eV_per_atom": -0.346, "energy_above_hull_meV_per_atom": 60, "cohesive_energy_eV_per_atom": 3.96, "band_gap_eV": 1.45, "gap_is_direct": true, "least_direct_gap_eV": 1.45, "density_g_per_cm3": 6.38, "volume_Å3_per_atom": 22.47, "magnetic_order": "none", "formation_energy_with_spin_orbit_eV_per_atom": -0.331, "band_gap_with_spin_orbit_eV": 1.33, "least_direct_gap_with_spin_orbit_eV": 1.35, "dimensions_of_bonding": 2, "is_polar": false, "nearest_neighbours_Å": {"Si–S": 2.15, "Au–S": 2.32}, "neighbours": {"Au1": "2 S at 2.35 Å (164° apart) and 3 Au (1 at 2.94 and 2 at 3.00 Å)", "Au2": "2 S at 2.32 Å (177° apart) and 2 Au at 3.00 Å [2 more S at 3.43 Å]", "Si": "4 S at 2.15 Å [SiS₄ tetrahedron, angles 97 to 114°]", "S1": "2 Si at 2.15 Å (83° apart)", "S2": "1 Si at 2.15 Å and 2 Au at 2.32 and 2.35 Å"}, "shortest_distances_of_other_pairs_Å": {"Si–Si": 2.85, "Au–Si": 3.31}, "lowest_mixture_of_other_formulas": [{"formula": "SiS2", "space_group": "P2_1/c", "share_of_atoms": 0.5, "formation_energy_eV_per_atom": -0.753, "structure_is_from": "the Materials Project"}, {"formula": "AuS", "space_group": "C2/m", "share_of_atoms": 0.333, "formation_energy_eV_per_atom": -0.089, "structure_is_from": "our own calculations"}, {"formula": "Au", "share_of_atoms": 0.167}], "energy_above_that_mixture_meV_per_atom": 60}, "notes_on_the_results": {"notes": ["DFT reaches this structure both by itself and after a learned potential has taken the relaxation's first steps. No distortion of lower symmetry was looked for, except any that an order of spins or orbitals brings, so the crystal may be unstable against one.", "The crystal's relaxation began in space group P2_1/c with 24 atoms in the primitive cell, and ended within 0.03 Å of the higher symmetry of space group Pnnm.", "Through its 4 S, Si shares an edge with 1 Si. That count leaves out Au.", "The strongest bonds, judged by their lengths, form layers, and the shortest contact between those is Au–S at 3.43 Å.", "The SiS₂ in the mixture lies 7 meV per atom below a measured form, which is in space group Ibam (COD 1010272).", "Another structure of this formula, one built by analogy in space group Cmc2_1, lies 7 meV per atom above the crystal.", "No moments survive from a start with parallel spins.", "The band gap is direct, at Γ."]}, "run_times": {"relaxation_and_ground_state": ["The learned potential PET-MAD, first guess at the structure, which DFT may not use (24 atoms): 14 s on 4 vCPUs (AMD EPYC).", "Our DFT code, r²SCAN+rVV10 single point, 2 runs (24 atoms, 18 k-points, spin-polarised): 9 s each on 16 vCPUs (AMD EPYC).", "Our DFT code, r²SCAN+rVV10 single point (24 atoms, 12 k-points): 13 s on 4 vCPUs (AMD EPYC).", "Our DFT code, r²SCAN+rVV10 relaxation, 4 runs (24 atoms): from 10 s (12 k-points, 5 steps) to 20 s (18 k-points, 9 steps) on 16 vCPUs (AMD EPYC), summing to 59 s.", "Our DFT code, r²SCAN+rVV10 single point with band energies, 3 runs (24 atoms, 18 k-points): from 8 s (bands at 12 k-points) to 15 s (bands at 51 k-points) on 16 vCPUs (AMD EPYC), summing to 31 s.", "Our DFT code, r²SCAN+rVV10+SOC single point with band energies, 2 runs (24 atoms, 12 k-points): 20 s (bands at 13 k-points) and 26 s (with a search for the band edges over many further k-points) on 16 vCPUs (AMD EPYC).", "Together these used 43 vCPU-minutes."]}}